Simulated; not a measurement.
{"formula": "HfVInC", "space_group": "P6_3mc", "property": "altermagnetism and spin splitting", "method": {"name": "r²SCAN", "program": "dft", "known_error": "Its classing of a given order agreed with a second analysis for all 137 antiferromagnets in our tests, and r²SCAN overstated the largest splitting by 40% in the one metal that we set against photoemission (Yang et al., arXiv:2405.12575)."}, "notes": ["The remaining notes are on the crystal's structure and ground state.", "r²SCAN can give a metal moments that are too large, or that the real one lacks, and can choose the wrong order."], "caution": "The crystal's structure or ground state is in some doubt; see the notes after the results.", "structure": {"cell": {"a": 3.184, "c": 14.132}, "sites": [["Hf", "2b", "1/3", "2/3", 0], ["V", "2b", "1/3", "2/3", 0.3406], ["In", "2b", "1/3", "2/3", 0.6791], ["C", "2a", 0, 0, 0.4099]], "relaxed_in": "r²SCAN", "starting_structure": "a calculated one from the Open Quantum Materials Database"}, "values": {"is_altermagnet": true, "largest_spin_moment_within_a_sphere_μB": 0.69, "wave_type": "g", "mean_splitting_in_the_top_1_eV_of_filled_states_eV": 0.012, "mean_splitting_in_the_bottom_1_eV_of_empty_states_eV": 0.013, "largest_splitting_in_those_filled_states_eV": 0.127, "largest_spin_polarisation_of_a_current_percent": 0, "is_clearly_below_other_sorts_of_order": false, "best_other_order_less_best_altermagnet_meV_per_magnetic_atom": null}, "ground_state": {"method": "r²SCAN", "program": "dft", "energy_above_hull_meV_per_atom": 68, "magnetic_order": "antiferromagnetic", "kind_of_order_is_decided_in_this_method": false}, "notes_on_the_results": {"notes": ["In the calculated order, spins are parallel out to 6.37 Å, and opposed in all of the V–V pairs at 7.30 Å and in all at 7.97 Å. The real crystal's pattern can be another.", "It is an altermagnet, of g-wave type. No translation or inversion takes one spin's atoms to the other's, but a sixfold screw rotation does. So the two spins' bands are split, with a sign that changes across four surfaces through Γ. Of the orders that were searched, the best that isn't an altermagnet came out no higher than it. That compares the best order of each sort on the structure and k-points of the search's rougher runs, and so leaves out what each gains by relaxing. The two oppose about the same shares of the near pairs of spins, so a list of orders by those shares may show them as one. An order that alternates from cell to cell is no altermagnet. For each of the 3 distinct ways to double the cell, the one that is most like this order was also run, with no atom moved from this order's own relaxed structure. The lowest of those, which alternates across the (001) planes, lies within 4 meV per V of it, which is too close to rank.", "The splittings leave out spin–orbit coupling, and are between each band and the same band of the other spin at its k-point. A mean splitting is over a mesh of 1,009 k-points that is skewed to keep off the planes where symmetry allows no splitting. The largest splitting found in the top 1 eV of the filled states is 0.13 eV, between −1.02 and −0.89 eV from the Fermi level, at a point near k = (0.26, 0.17, 0.35). Bands are paired in order of energy, which understates a splitting where they cross. By its symmetry, a current is unpolarised in every direction. Here k is in the reciprocal axes of the conventional cell.", "The remaining notes are on the crystal's structure and ground state.", "The magnetic order is undecided, since the lowest states are too close to rank with confidence."]}, "run_times": {"this_property": ["r²SCAN single point with band energies (8 atoms, 1,024 k-points, bands at 504 k-points, spin-polarised): 34 s on 16 vCPUs (Intel Xeon).", "r²SCAN single point (8 atoms, 576 k-points, spin-polarised): 47 s on 4 vCPUs (Intel Xeon).", "r²SCAN single point, 3 runs (16 atoms, 288 k-points, spin-polarised): 12 to 59 s each on 16 vCPUs, summing to 2.0 min.", "Together these used 45 vCPU-minutes."]}}